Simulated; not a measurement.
{"stack_from_the_bottom_up": "Ti-terminated TiN(111) | NiSi(010)", "subject": "The electrical resistance and the adhesion of a clean, sharp join of two conductors, as at the floor of a via in a chip's wiring.", "series": ["Sharp joins of NiSi and TiN (what changes is their faces or their orientation, and with those the strains of the match)", "Sharp joins with Ti-terminated TiN(111) (what changes is the other conductor, and with it the match of the lattices)", "Sharp joins with NiSi(010) (what changes is the other conductor, and with it the match of the lattices)"], "method": {"structure": "Plane-wave PAW r²SCAN in our DFT code, at 0 K, with a smooth cutoff centred on 510 eV and no spin–orbit coupling. The slab has 251 atoms and 115 Å², with vacuum beyond it and a dipole correction. Its crystals share one plane lattice, at which each bulk was relaxed along the normal. Each lead's outer planes keep that bulk's spacing, and the upper ones move as one block. The rest was relaxed with 8 k-points in the plane and 0.2 eV of Gaussian smearing, with spin. The candidate forms were ranked without spin, and only the lowest few were tried with it.", "search": "The learned potentials PET-MAD-XS and PET-MAD proposed forms, in 630 relaxations and short anneals. Those varied each crystal's translation and twin, and the number of each lead's atoms at its face (by whole formula units), which come from or go to its bulk. 2 of 2 independent searches ended within 0.01 J/m² of PET-MAD's lowest. r²SCAN relaxed 6 forms, and the lowest that kept both leads' crystals whole is given. The faces, their terminations and orientation, and the repeat were chosen, and not searched. The interfaces were kept sharp, so mixing and reaction weren't tried.", "resistance": "Landauer transmission at zero bias between two semi-infinite perfect crystals, from plane-wave PAW DFT in our DFT code, in r²SCAN, PBEsol and LAK (the meta-GGA of Lebeda, Aschebrock and Kümmel), all on one structure. The junction's potential comes from a slab of 467 atoms, with about 15 Å or more of each crystal, k-points that span 38 Å or more, a Gaussian smearing of 0.1 eV and no search for lower electronic states. Each crystal's potential comes from a bulk run of its own. The plane waves fade out smoothly around 510 eV in r²SCAN, 480 eV in PBEsol and 570 eV in LAK. The conductance per area, G, is averaged over the electrons' energies at 300 K, with the atoms at rest, and is summed over 52 inequivalent k-points in r²SCAN, on a fixed mesh of 10×10. With G₁ and G₂ the perfect crystals' ballistic conductances, the specific resistance is 1/G − (1/G₁ + 1/G₂)/2, a formula that takes the arriving electrons' directions to be randomised. 1 fΩ m² is 10⁻¹⁵ Ω m².", "adhesion": "The work of adhesion parts two materials. A bare lead is left with a perfect, pure face, for which any atoms come from or go to its bulk. Each half keeps the stack's plane lattice, and was shaken and relaxed by r²SCAN, with no search for reconstructions. The energies are single points with 16 k-points and 0.15 eV of smearing, extrapolated to none, each with a search for lower electronic states, which tries other magnetic orders in r²SCAN only. PBEsol and RPBE use r²SCAN's structures, scaled evenly to their own mean volume of the two leads."}, "checks_and_errors": {"resistance": "This method missed its lab check. On sharp joins of 27 pairs of elemental metals, the main method differed from the resistances measured in cold, mostly sputtered multilayers by a factor of 1.8 on average, with 16 too high, and several off by over threefold. A magnet counted by a quarter of the sum of its two spins' resistances. Without the 4 pairs that mix most in those samples the mean factor was 1.6. Where two pairs' measurements differ by over 75%, it ordered them rightly 83% of the time. Through a layer of h-BN it was many orders of magnitude under the one measurement, whose transferred sheet may not have been in clean contact. We found no usable measurement for a conducting liner, a residue or a compound's join. As a second code, SIESTA with TBtrans repeated 88 of our smaller junctions in PBEsol, on the same structures and by the same formula. Of those, 53 had a liner or residue, and 81 were drawn at random. It gave no result on 2 more. It hadn't finished 2 more. Our DFT code's whole resistance differed from SIESTA's by a median 1.9%, and by at most 17%.", "adhesion": "Works of adhesion missed our lab check, on 12 similar pairs, nearly all with Cu. Clean cells at 0 K differed from the measurements, most of which were made hot, by 99% of their size on average (10 too high).", "our_tests_of_these_stacks": "In 12 stacks, longer leads with refined k-points moved the resistance by under 4%, but by 9% through graphene. In eight, denser k-points moved the work by under 1%. Relaxing 4 Å more of each lead moved the work by up to 3%, and the resistance by up to 4% in six joins and by 5, 9 and 21% through three crystalline films. In 12 joins drawn at random, a search of twice the effort from another seed found a form over 0.01 J/m² lower once, by 0.02 J/m². Another orientation can change both values far more. ", "limits": "A real join is often rough, mixed or contaminated. A small repeat has no widely spaced misfit dislocations, and fixes the crystals' orientation and strain."}, "layers_in_r²SCAN": {"lower TiN": {"crystal": "rock salt", "surface_cells": 15, "principal_strains_in_the_plane_percent": [1.9, -2.8], "strain_along_the_normal_percent": 0.4}, "upper NiSi": {"crystal": "MnP type", "axes_of_its_indices_A": [5.1, 3.3, 5.6], "surface_cells": 4, "principal_strains_in_the_plane_percent": [3.0, -1.8], "strain_along_the_normal_percent": -0.9, "least_angle_between_its_closest_rows_of_metal_or_Si_atoms_and_those_of_the_crystal_below_deg": 6}, "atoms_added_to_the_lower_and_the_upper_lead's_perfect_face": [0, 4]}, "resistance": {"by_method": {"r²SCAN": {"specific_resistance_fOhm_m2": 2.14, "conductance_per_fOhm_m2": 0.2955, "perfect_crystal's_ballistic_conductance_per_fOhm_m2": {"lower TiN": 1.31, "upper NiSi": 0.578}, "percent_of_channels_reflected": {"lower TiN": 77.4, "upper NiSi": 48.9}, "percent_that_must_reflect_for_want_of_a_channel_at_the_same_wavevector_of_this_cell": {"lower TiN": 56.0, "upper NiSi": 0.0}, "change_in_the_resistance_on_every_other_k_point_percent": -0.4}, "PBEsol": {"specific_resistance_fOhm_m2": 2.11, "conductance_per_fOhm_m2": 0.2985, "perfect_crystal's_ballistic_conductance_per_fOhm_m2": {"lower TiN": 1.31, "upper NiSi": 0.586}, "percent_of_channels_reflected": {"lower TiN": 77.1, "upper NiSi": 49.1}, "percent_that_must_reflect_for_want_of_a_channel_at_the_same_wavevector_of_this_cell": {"lower TiN": 55.0, "upper NiSi": 0.0}, "change_in_the_resistance_on_every_other_k_point_percent": 0.0}, "LAK": {"specific_resistance_fOhm_m2": 2.15, "conductance_per_fOhm_m2": 0.2937, "perfect_crystal's_ballistic_conductance_per_fOhm_m2": {"lower TiN": 1.31, "upper NiSi": 0.572}, "percent_of_channels_reflected": {"lower TiN": 77.5, "upper NiSi": 48.6}, "percent_that_must_reflect_for_want_of_a_channel_at_the_same_wavevector_of_this_cell": {"lower TiN": 56.0, "upper NiSi": 0.0}, "change_in_the_resistance_on_every_other_k_point_percent": -0.8}}, "range_across_methods_as_percent_of_their_mean": 1.6, "what_it_adds_to_a_via_of_10_by_10_nm_in_r²SCAN_ohm": 21.4, "specific_resistance_if_the_join_scattered_every_electron_at_random_from_r²SCAN's_leads_fOhm_m2": 1.25}, "adhesion": {"lower TiN | upper NiSi": {"work_of_adhesion_J_m2": {"r²SCAN": 4.16, "PBEsol": 4.41, "RPBE": 3.58}, "work_functions_of_the_parted_faces_in_r²SCAN_eV": {"lower half": 4.5, "upper half": 4.81}}}, "other_low_forms": [{"r²SCAN_energy_over_the_given_form_J_m2": 0.026, "r²SCAN_specific_resistance_fOhm_m2": 2.18}], "with_copper_for_comparison": {"Ti-terminated TiN(111) | Cu(111)": {"specific_resistance_fOhm_m2": {"r²SCAN": 1.45, "PBEsol": 1.51, "LAK": 1.43}, "work_of_adhesion_J_m2": {"r²SCAN": 3.71, "PBEsol": 3.91, "RPBE": 3.04}}, "Cu(111) | NiSi(010)": {"specific_resistance_fOhm_m2": {"r²SCAN": 0.787, "PBEsol": 0.759, "LAK": 0.808}, "work_of_adhesion_J_m2": {"r²SCAN": 2.72, "PBEsol": 2.91, "RPBE": 2.0}}}, "bonds_and_charges_in_r²SCAN": {"lower TiN | upper NiSi": {"spacing_of_the_two_first_layers_A": 2.17, "their_ranges_of_heights_A": [0.3, 1.0], "pairs_of_the_two_materials": {"N-Si": {"shortest_A": 3.31}, "N-Ni": {"shortest_A": 3.27}, "Ti-Si": {"shortest_A": 2.53, "within_3.07_A": {"per_nm2": 25.2, "mean_A": 2.71}}, "Ti-Ni": {"shortest_A": 2.41, "within_3.3_A": {"per_nm2": 23.4, "mean_A": 2.81}}}, "atoms_at_the_interface": {"lower TiN": {"Ti": {"atoms": 15, "mean_bader_charge_e": 1.48, "mean_hirshfeld_moment_muB": 0.06}}, "upper NiSi": {"Ni": {"atoms": 10, "mean_bader_charge_e": -0.69, "mean_hirshfeld_moment_muB": 0.01}, "Si": {"atoms": 10, "mean_bader_charge_e": -0.19, "mean_hirshfeld_moment_muB": 0.0}}}}, "the leads' deeper relaxed planes": {"lower TiN": {"N": {"atoms": 30, "mean_bader_charge_e": -1.83, "mean_hirshfeld_moment_muB": 0.01}, "Ti": {"atoms": 30, "mean_bader_charge_e": 1.82, "mean_hirshfeld_moment_muB": 0.06}}, "upper NiSi": {"Ni": {"atoms": 24, "mean_bader_charge_e": -0.5, "mean_hirshfeld_moment_muB": 0.0}, "Si": {"atoms": 24, "mean_bader_charge_e": 0.53, "mean_hirshfeld_moment_muB": 0.0}}}, "net_bader_charge_e_per_nm2": {"lower TiN": 7.1, "upper NiSi": -7.1}}, "notes": ["r²SCAN found moments of up to 1.0 μB in the stack and 1.0 μB in the lower half, counting the slab's far faces.", "PBEsol found moments of up to 0.7 μB in the stack and 0.8 μB in the lower half, counting the slab's far faces.", "RPBE found moments of up to 0.8 μB in the stack and 0.9 μB in the lower half, counting the slab's far faces."], "structure": {"about": "The relaxed slab. Its first 60 atoms and its next 48 are perfect crystal, which the lower and the upper lead continue.", "cell_A": [[10.9652, 0.0, 0.0], [0.2075, 10.5021, 0.0], [0.0, 0.0, 36.0]], "atoms_A": [["N", 9.641, 4.883, 10.179], ["N", 10.427, 7.683, 10.179], ["N", 0.249, 10.484, 10.179], ["N", 0.827, 2.782, 10.179], ["N", 1.614, 5.583, 10.179], ["N", 2.4, 8.383, 10.179], ["N", 2.979, 0.682, 10.179], ["N", 3.765, 3.482, 10.179], ["N", 4.552, 6.283, 10.179], ["N", 5.338, 9.084, 10.179], ["N", 5.917, 1.382, 10.179], ["N", 6.703, 4.183, 10.179], ["N", 7.489, 6.983, 10.179], ["N", 8.276, 9.784, 10.179], ["N", 8.855, 2.082, 10.179], ["Ti", 7.951, 5.346, 8.953], ["Ti", 8.738, 8.147, 8.953], ["Ti", 9.317, 0.445, 8.953], ["Ti", 10.103, 3.246, 8.953], ["Ti", 10.889, 6.047, 8.953], ["Ti", 0.71, 8.847, 8.953], ["Ti", 1.289, 1.146, 8.953], ["Ti", 2.076, 3.946, 8.953], ["Ti", 2.862, 6.747, 8.953], ["Ti", 3.648, 9.547, 8.953], ["Ti", 4.227, 1.846, 8.953], ["Ti", 5.014, 4.646, 8.953], ["Ti", 5.8, 7.447, 8.953], ["Ti", 6.586, 10.247, 8.953], ["Ti", 7.165, 2.546, 8.953], ["N", 9.2, 6.51, 7.726], ["N", 9.986, 9.311, 7.726], ["N", 10.565, 1.609, 7.726], ["N", 0.386, 4.41, 7.726], ["N", 1.172, 7.21, 7.726], ["N", 1.959, 10.011, 7.726], ["N", 2.538, 2.309, 7.726], ["N", 3.324, 5.11, 7.726], ["N", 4.11, 7.911, 7.726], ["N", 4.689, 0.209, 7.726], ["N", 5.475, 3.01, 7.726], ["N", 6.262, 5.81, 7.726], ["N", 7.048, 8.611, 7.726], ["N", 7.627, 0.909, 7.726], ["N", 8.413, 3.71, 7.726], ["Ti", 7.51, 6.974, 6.5], ["Ti", 8.296, 9.775, 6.5], ["Ti", 8.875, 2.073, 6.5], ["Ti", 9.662, 4.874, 6.5], ["Ti", 10.448, 7.674, 6.5], ["Ti", 0.269, 10.475, 6.5], ["Ti", 0.848, 2.773, 6.5], ["Ti", 1.634, 5.574, 6.5], ["Ti", 2.421, 8.374, 6.5], ["Ti", 2.999, 0.673, 6.5], ["Ti", 3.786, 3.473, 6.5], ["Ti", 4.572, 6.274, 6.5], ["Ti", 5.358, 9.074, 6.5], ["Ti", 5.937, 1.373, 6.5], ["Ti", 6.724, 4.173, 6.5], ["Ni", 6.861, 6.487, 25.305], ["Ni", 1.379, 6.487, 25.305], ["Ni", 6.758, 1.236, 25.305], ["Ni", 1.275, 1.236, 25.305], ["Ni", 6.117, 3.853, 25.305], ["Ni", 0.635, 3.853, 25.305], ["Ni", 6.221, 9.104, 25.305], ["Ni", 0.739, 9.104, 25.305], ["Si", 10.158, 5.586, 25.305], ["Si", 4.675, 5.586, 25.305], ["Si", 10.054, 0.335, 25.305], ["Si", 4.571, 0.335, 25.305], ["Si", 8.272, 2.952, 25.305], ["Si", 2.789, 2.952, 25.305], ["Si", 8.375, 8.203, 25.305], ["Si", 2.893, 8.203, 25.305], ["Ni", 9.546, 3.936, 26.962], ["Ni", 4.064, 3.936, 26.962], ["Ni", 9.65, 9.187, 26.962], ["Ni", 4.168, 9.187, 26.962], ["Ni", 8.802, 1.302, 26.962], ["Ni", 3.32, 1.302, 26.962], ["Ni", 8.906, 6.553, 26.962], ["Ni", 3.424, 6.553, 26.962], ["Si", 7.392, 4.838, 26.962], ["Si", 1.91, 4.838, 26.962], ["Si", 7.496, 10.089, 26.962], ["Si", 2.013, 10.089, 26.962], ["Si", 5.506, 2.203, 26.962], ["Si", 10.989, 2.203, 26.962], ["Si", 5.61, 7.454, 26.962], ["Si", 11.092, 7.454, 26.962], ["Ni", 6.861, 6.487, 28.618], ["Ni", 1.379, 6.487, 28.618], ["Ni", 6.758, 1.236, 28.618], ["Ni", 1.275, 1.236, 28.618], ["Ni", 6.117, 3.853, 28.618], ["Ni", 0.635, 3.853, 28.618], ["Ni", 6.221, 9.104, 28.618], ["Ni", 0.739, 9.104, 28.618], ["Si", 10.158, 5.586, 28.618], ["Si", 4.675, 5.586, 28.618], ["Si", 10.054, 0.335, 28.618], ["Si", 4.571, 0.335, 28.618], ["Si", 8.272, 2.952, 28.618], ["Si", 2.789, 2.952, 28.618], ["Si", 8.375, 8.203, 28.618], ["Si", 2.893, 8.203, 28.618], ["Ti", 9.239, 0.539, 16.342], ["Ti", 10.013, 3.332, 16.267], ["Ti", 10.892, 6.082, 16.255], ["Ti", 0.763, 8.828, 16.446], ["Ti", 1.191, 1.15, 16.265], ["Ti", 2.044, 3.94, 16.297], ["Ti", 2.892, 6.705, 16.255], ["Ti", 3.685, 9.525, 16.258], ["Ti", 4.087, 1.811, 16.223], ["Ti", 4.916, 4.657, 16.248], ["Ti", 5.806, 7.461, 16.236], ["Ti", 6.543, 10.287, 16.288], ["Ti", 7.041, 2.63, 16.309], ["Ti", 7.922, 5.394, 16.294], ["Ti", 8.711, 8.174, 16.149], ["N", 10.507, 1.659, 15.123], ["N", 0.356, 4.436, 15.12], ["N", 1.171, 7.233, 15.149], ["N", 1.927, 10.008, 15.151], ["N", 2.451, 2.311, 15.076], ["N", 3.274, 5.103, 15.059], ["N", 4.103, 7.907, 15.101], ["N", 4.659, 0.216, 15.074], ["N", 5.389, 3.022, 15.113], ["N", 6.23, 5.832, 15.116], ["N", 7.021, 8.65, 15.098], ["N", 7.556, 0.954, 15.133], ["N", 8.337, 3.737, 15.124], ["N", 9.184, 6.525, 15.104], ["N", 9.976, 9.358, 15.147], ["Ti", 8.824, 2.091, 13.922], ["Ti", 9.617, 4.901, 13.886], ["Ti", 10.445, 7.701, 13.901], ["Ti", 0.215, 10.482, 13.908], ["Ti", 0.798, 2.795, 13.886], ["Ti", 1.6, 5.587, 13.891], ["Ti", 2.377, 8.383, 13.915], ["Ti", 2.947, 0.675, 13.882], ["Ti", 3.731, 3.482, 13.876], ["Ti", 4.543, 6.288, 13.872], ["Ti", 5.335, 9.098, 13.865], ["Ti", 5.89, 1.4, 13.892], ["Ti", 6.681, 4.197, 13.883], ["Ti", 7.481, 6.987, 13.838], ["Ti", 8.246, 9.819, 13.86], ["N", 10.071, 3.257, 12.645], ["N", 10.871, 6.061, 12.652], ["N", 0.698, 8.86, 12.66], ["N", 1.26, 1.152, 12.651], ["N", 2.046, 3.954, 12.638], ["N", 2.843, 6.755, 12.641], ["N", 3.626, 9.55, 12.641], ["N", 4.197, 1.848, 12.639], ["N", 4.991, 4.649, 12.637], ["N", 5.781, 7.454, 12.635], ["N", 6.569, 10.265, 12.642], ["N", 7.143, 2.557, 12.647], ["N", 7.932, 5.35, 12.639], ["N", 8.733, 8.166, 12.648], ["N", 9.302, 0.468, 12.657], ["Ti", 8.392, 3.725, 11.422], ["Ti", 9.183, 6.523, 11.42], ["Ti", 9.969, 9.321, 11.43], ["Ti", 10.546, 1.616, 11.424], ["Ti", 0.368, 4.422, 11.412], ["Ti", 1.154, 7.224, 11.421], ["Ti", 1.937, 10.019, 11.423], ["Ti", 2.515, 2.314, 11.414], ["Ti", 3.3, 5.111, 11.418], ["Ti", 4.094, 7.919, 11.416], ["Ti", 4.68, 0.216, 11.418], ["Ti", 5.447, 3.015, 11.407], ["Ti", 6.243, 5.82, 11.413], ["Ti", 7.026, 8.618, 11.41], ["Ti", 7.611, 0.917, 11.428], ["Ni", 4.944, 6.616, 18.318], ["Ni", 1.337, 6.485, 18.562], ["Ni", 6.856, 1.07, 18.651], ["Ni", 2.588, 10.472, 18.325], ["Ni", 4.632, 2.867, 18.368], ["Ni", 0.839, 4.131, 18.549], ["Ni", 6.177, 8.994, 18.623], ["Ni", 9.917, 7.635, 18.315], ["Si", 9.806, 5.298, 18.405], ["Si", 3.282, 4.966, 18.407], ["Si", 10.836, 10.428, 18.399], ["Si", 4.642, 0.394, 18.397], ["Si", 8.482, 2.695, 18.394], ["Si", 2.247, 2.299, 18.384], ["Si", 7.554, 7.048, 18.345], ["Si", 2.993, 8.11, 18.373], ["Ni", 9.552, 3.884, 20.221], ["Ni", 4.021, 4.031, 20.473], ["Ni", 9.666, 9.252, 20.288], ["Ni", 4.144, 9.261, 20.216], ["Ni", 8.905, 1.341, 20.288], ["Ni", 3.354, 1.415, 20.248], ["Ni", 8.832, 6.467, 20.304], ["Ni", 3.39, 6.603, 20.301], ["Si", 7.381, 4.774, 20.374], ["Si", 1.823, 4.9, 20.431], ["Si", 7.505, 10.115, 20.405], ["Si", 2.094, 10.22, 20.577], ["Si", 5.521, 2.24, 20.371], ["Si", 0.138, 2.249, 20.498], ["Si", 5.604, 7.485, 20.33], ["Si", 10.962, 7.277, 20.406], ["Ni", 6.856, 6.482, 21.958], ["Ni", 1.372, 6.492, 22.044], ["Ni", 6.77, 1.236, 21.997], ["Ni", 1.3, 1.264, 22.108], ["Ni", 6.134, 3.827, 22.026], ["Ni", 0.604, 3.867, 22.079], ["Ni", 6.216, 9.11, 21.968], ["Ni", 0.738, 9.049, 21.99], ["Si", 10.103, 5.551, 21.985], ["Si", 4.687, 5.612, 21.96], ["Si", 10.062, 0.312, 21.959], ["Si", 4.552, 0.356, 21.933], ["Si", 8.313, 2.927, 21.948], ["Si", 2.777, 2.964, 21.985], ["Si", 8.396, 8.185, 21.911], ["Si", 2.942, 8.209, 21.95], ["Ni", 9.527, 3.954, 23.669], ["Ni", 4.069, 3.948, 23.634], ["Ni", 9.634, 9.187, 23.625], ["Ni", 4.181, 9.196, 23.652], ["Ni", 8.801, 1.297, 23.637], ["Ni", 3.329, 1.303, 23.665], ["Ni", 8.892, 6.566, 23.649], ["Ni", 3.445, 6.574, 23.646], ["Si", 7.392, 4.84, 23.651], ["Si", 1.931, 4.853, 23.68], ["Si", 7.489, 10.08, 23.641], ["Si", 2.031, 10.055, 23.651], ["Si", 5.498, 2.189, 23.655], ["Si", 10.946, 2.209, 23.702], ["Si", 5.628, 7.461, 23.638], ["Si", 11.072, 7.458, 23.666], ["Ni", 1.007, 8.826, 19.255], ["Si", 8.436, 9.58, 18.257], ["Si", 6.372, 4.448, 18.306], ["Ni", 10.672, 2.09, 18.364]]}, "run_times": ["r²SCAN relaxation of a bulk crystal, in our DFT code, 2 runs (2 to 8 atoms): 5 to 35 s each on 8 vCPUs (AMD EPYC).", "r²SCAN relaxation of the bulk crystals on their common plane lattice, in our DFT code (2 atoms): 54 s on 16 vCPUs (AMD EPYC).", "search for the stack's forms with the learned potentials PET-MAD-XS and PET-MAD, 2 runs (251 atoms): 2,943 to 3,583 s each on 16 vCPUs (AMD EPYC).", "r²SCAN relaxation of the stack, in our DFT code, 8 runs (247 to 253 atoms): 42 to 60 s each on one H100.", "r²SCAN single point of a strained bulk crystal, in our DFT code (8 atoms): 102 s on 16 vCPUs (AMD EPYC).", "r²SCAN single point, in our DFT code, 7 runs (112 to 251 atoms): 41 to 342 s each on one H100.", "r²SCAN relaxation of one of the parted halves, in our DFT code, 3 runs (112 to 135 atoms): 14 to 34 s each on one H100.", "PBEsol relaxation of a bulk crystal, in our DFT code, 2 runs (2 to 8 atoms): 7 to 32 s each on 16 vCPUs (AMD EPYC).", "PBEsol single point, in our DFT code, 3 runs (112 to 251 atoms): 26 to 70 s each on one H100.", "RPBE relaxation of a bulk crystal, in our DFT code, 2 runs (2 to 8 atoms): 6 to 27 s each on 16 vCPUs (AMD EPYC, Intel Xeon 6975P-C).", "RPBE single point, in our DFT code, 3 runs (112 to 251 atoms): 28 to 56 s each on one H100.", "PBEsol single point of a strained bulk crystal, in our DFT code (8 atoms): 224 s on 16 vCPUs (Intel Xeon).", "RPBE single point of a strained bulk crystal, in our DFT code (8 atoms): 132 s on 16 vCPUs (Intel Xeon).", "r²SCAN transmission in our DFT code, 2 runs (467 atoms): 237 to 256 s each on one H100.", "PBEsol transmission in our DFT code (467 atoms): 213 s on one H100.", "LAK transmission in our DFT code (467 atoms): 426 s on one H100."]}